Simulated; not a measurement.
{"formula": "Zr4RhC2", "space_group": "Cmcm", "property": "relaxed structure and formation energy", "method": {"name": "r²SCAN", "program": "dft", "known_error": "On alloys and other crystals with few anions or none in our tests, it missed measured formation enthalpies by 0.05 eV per atom and volumes by 1.5% on average. Its competing phases and elements may have used any of our builds. Put on one zero, their energies agreed within 0.13 meV per atom in nine of ten, but about one magnetic run in fifty ended in another state."}, "notes": ["A learned potential took the relaxation's first steps, and DFT finished it. No distortion of lower symmetry was looked for, except any that an order of spins or orbitals brings, so the crystal may be unstable against one.", "The hull is built from a list of measured and predicted phases of these elements, in the same method. Most of those were relaxed by a learned potential and then loosely by DFT, which in a few left the potential's cell as it was.", "In our tests the cohesive energies of 22 transition metals missed by 0.4 eV per atom on average, and a compound carries its elements' errors in proportion.", "The states at the Fermi level are averaged over about 0.1 eV.", "A label such as Zr1 counts that element's sites, in the structure's order.", "The formation energy is relative to ω-Zr (lower in r²SCAN than its usual form), fcc Rh and graphite.", "Our list of phases has no other structure of this formula, so none was compared."], "structure": {"cell": {"a": 3.356, "b": 11.232, "c": 12.048}, "sites": [["Zr", "4a", 0, 0, 0], ["Zr", "4c", 0, 0.4325, 0.25], ["Zr", "8f", 0, 0.269, 0.6083], ["Rh", "4c", 0, 0.1094, 0.25], ["C", "8f", 0, 0.3649, 0.0601]], "relaxed_in": "r²SCAN", "before_relaxation": {"source": "a calculated one from the Alexandria database", "space_group": "Cmcm", "cell": {"a": 3.376, "b": 11.258, "c": 12.096}, "sites": [["Zr", "4a", 0, 0, 0], ["Zr", "4c", 0, 0.431, 0.25], ["Zr", "8f", 0, 0.2696, 0.6074], ["Rh", "4c", 0, 0.1108, 0.25], ["C", "8f", 0, 0.3652, 0.0614]]}}, "values": {"formation_energy_eV_per_atom": -0.825, "energy_above_hull_meV_per_atom": 56, "cohesive_energy_eV_per_atom": 7.03, "band_gap_eV": 0.0, "states_at_fermi_level_per_eV_per_atom": 0.39, "unenhanced_sommerfeld_coefficient_mJ_per_K2_per_mol_of_atoms": 0.92, "density_g_per_cm3": 7.19, "volume_Å3_per_atom": 16.22, "magnetic_order": "none", "dimensions_of_bonding": 3, "is_polar": false, "nearest_neighbours_Å": {"Zr–C": 2.3, "Zr–Rh": 2.6}, "neighbours": {"Zr1": "4 C at 2.38 Å, 2 Rh at 3.25 Å and 12 Zr at 3.29 to 3.53 Å", "Zr2": "2 C at 2.41 Å, 2 Rh at 2.60 Å and 10 Zr (4 at 3.29, 2 at 3.36 and 4 at 3.53 Å)", "Zr3": "3 C (1 at 2.30 and 2 at 2.33 Å), 2 Rh at 2.76 Å and 10 Zr at 3.13 to 3.42 Å", "Rh": "8 Zr (2 at 2.60, 4 at 2.76 and 2 at 3.25 Å)", "C": "6 Zr at 2.30 to 2.41 Å [CZr₆ octahedron, angles 85 to 95°]"}, "shortest_distances_of_other_pairs_Å": {"Rh–Rh": 3.36}, "lowest_mixture_of_other_formulas": [{"formula": "Zr3C2", "space_group": "Fddd", "share_of_atoms": 0.714, "formation_energy_eV_per_atom": -0.885, "structure_is_from": "OQMD"}, {"formula": "ZrRh", "space_group": "Pnma", "share_of_atoms": 0.286, "formation_energy_eV_per_atom": -0.871, "structure_is_from": "the Materials Project"}], "energy_above_that_mixture_meV_per_atom": 56}, "notes_on_the_results": {"notes": ["Through its 4 C, Zr1 shares edges with 4 Zr, and corners with 12 Zr (Zr–C–Zr 92 to 177°). Through its 2 C, Zr2 shares corners with 10 Zr (Zr–C–Zr 88 to 170°). Through its 3 C, Zr3 shares edges with 3 Zr, and corners with 9 Zr (Zr–C–Zr 88 to 177°). That count leaves out Rh.", "No lower state came from starting with parallel spins."]}, "run_times": {"relaxation_and_ground_state": ["The learned potential PET-MAD, first guess at the structure, which DFT may not use (14 atoms): 12 s on 4 vCPUs (AMD EPYC).", "r²SCAN single point, 2 runs (14 atoms): 15 s (225 k-points, light settings) and 20 s (48 k-points, spin-polarised) on 4 vCPUs (AMD EPYC).", "r²SCAN single point, 3 runs (14 atoms): from 9 s (225 k-points, spin-polarised, light settings) to 14 s (450 k-points) on 16 vCPUs (AMD EPYC), summing to 35 s.", "r²SCAN relaxation, 2 runs (14 atoms): 13 s (192 k-points, 6 steps) and 15 s (450 k-points, 4 steps) on 16 vCPUs (AMD EPYC).", "r²SCAN single point with band energies (14 atoms, 192 k-points, bands at 206 k-points): 17 s on 16 vCPUs (AMD EPYC).", "Together these used 24 vCPU-minutes."]}}